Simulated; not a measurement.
{"formula": "AlOCl", "space_group": "Pca2_1", "property": "spontaneous polarisation and its reversal", "method": {"name": "r²SCAN+rVV10, by the Berry phase along a path from a relaxed non-polar structure, at 0 K", "program": "The DFT code, with our own scripts for that structure, the path, the branch and the barrier", "known_error": "In our tests on 22 ferroelectric phases, the polarisation at 0 K was typically 28% from the one measured at finite temperature and usually too high, by half or more in all five with barriers under 5 meV per atom. At worst it was 6.6 times the measured one in SrBi₂Ta₂O₉ and 3.5 times in Sn₂P₂S₆, or 1.9 and 2.3 times other published values, which we took up only after seeing those misses. No measurement tests the barrier or the field."}, "notes": ["The polarisation by this route is the change from the reference, a non-polar structure halfway to the reversed crystal, on the one branch that the Berry phase follows over 7 points of a path from there to the crystal, which are interpolated and not relaxed. It is the charge that this route carries, and one that moves other atoms, or turns whole molecules, can give another size or the opposite sign.", "The reference was relaxed with its symmetry held, and is given with its own axes, origin and order of sites.", "The shifts of the crystal's sites run from the reference to the crystal, and are measured from the mean of the O atoms.", "The ideal field comes from the path's steepest slope of the energy against the polarisation, with the whole crystal turning over at once. Real crystals switch at far lower fields, by moving the walls between domains, if they don't break down first.", "References were sought only in the crystal's primitive cell. An antipolar order that needs a larger cell wasn't tried, and could lie far lower, even below the crystal.", "The remaining notes are on the crystal's structure and ground state.", "The gap in r²SCAN+rVV10 is typically 20 to 30% too narrow, by our tests."], "caution": "Some of these results are doubtful; see the notes after them.", "values": {"spontaneous_polarisation_μC_per_cm2": null, "switching_barrier_upper_bound_meV_per_atom": 126, "polar_well_depth_upper_bound_meV_per_atom": 56.3, "ideal_switching_field_upper_bound_MV_per_cm": 60.7, "polarisation_by_this_route_μC_per_cm2": 54.6, "its_components_along_the_axes_μC_per_cm2": {"c": 54.6}, "quanta_between_branches_μC_per_cm2": {"c": 35.8}, "shifts_along_the_polarisation_Å": {"Al": 0.75, "O": 0.0, "Cl": 0.23}, "reference_band_gap_eV": 4.59, "reference_energy_above_the_crystal_meV_per_atom": 110, "reference_structure": {"space_group": "Pbcm", "cell": {"a": 8.763, "b": 6.143, "c": 3.799}, "sites": [["Al", "4d", 0.1015, 0.0835, 0.25], ["O", "4d", 0.054, 0.3825, 0.25], ["Cl", "4d", 0.3275, 0.9908, 0.25]]}}, "structure": {"cell": {"a": 5.491, "b": 8.154, "c": 4.918}, "sites": [["Al", "4a", 0.0884, 0.0986, 0], ["O", "4a", 0.1266, 0.0405, 0.3472], ["Cl", "4a", 0.006, 0.6637, 0.3947]], "relaxed_in": "r²SCAN+rVV10", "starting_structure": "a calculated one from the Materials Cloud three-dimensional crystals database, as copied in the data set Massive Atomic Diversity"}, "ground_state": {"method": "r²SCAN+rVV10", "program": "dft", "energy_above_hull_meV_per_atom": 40, "magnetic_order": "none"}, "notes_on_the_results": {"notes": ["The polarisation is given as this route's and not as the crystal's, since another route gives a different one, and might be the easier if the paths were relaxed.", "The path has a hump, 62% of the way from the crystal to the reference. It may be far smaller or absent on a better path, and another route could be easier. Without the hump, the barrier would be the reference's own height.", "The path has a gap at every point that was calculated.", "Another reference, in space group P4/nmm, lies 56.3 meV per atom above the crystal, so the polar well is at most that deep. Its unrelaxed path's barrier is 181 meV per atom. By that route the polarisation would be 16.9 μC/cm² along −c, since other atoms end in other places, and so more or less charge is carried across the crystal.", "Another reference, in space group P2/c, lies 187 meV per atom above the crystal. Its unrelaxed path's barrier is 348 meV per atom. By that route the polarisation would be 52.7 μC/cm² along −c, since other atoms end in other places, and so more or less charge is carried across the crystal.", "The search went on to far references, which take a large shear, or a shift of over 1.2 Å for some atom or 0.56 Å as a root mean square. Their paths' values are printed only for comparison, since a real crystal may well not switch by so long a route.", "A far one, in space group P2/c, lies 195 meV per atom above the crystal. Its unrelaxed path's barrier is 228 meV per atom, and it carries 52.7 μC/cm².", "The remaining notes are on the crystal's structure and ground state.", "Another structure of this formula, one from the Materials Project in space group Pmmn, lies 35 meV per atom below the crystal."]}, "run_times": {"this_property": ["r²SCAN+rVV10 relaxation, 4 runs (12 atoms): from 10 s (48 k-points, 2 steps) to 20 s (54 k-points, 9 steps) on 4 vCPUs (AMD EPYC), summing to 57 s.", "r²SCAN+rVV10 relaxation, 8 runs (12 atoms): from 6 s (192 k-points, 2 steps) to 14 s (54 k-points, 11 steps) on 16 vCPUs (AMD EPYC), summing to 67 s.", "r²SCAN+rVV10 single point (6 atoms, 384 k-points): 6 s on 4 vCPUs (AMD EPYC).", "r²SCAN+rVV10 single point with band energies, 6 runs: from 5 s (6 atoms, 100 k-points, bands at 13 k-points) to 9 s (12 atoms, 48 k-points, bands at 16 k-points) on 4 vCPUs (AMD EPYC), summing to 42 s.", "r²SCAN+rVV10 single point with band energies, 3 runs (12 atoms, 48 k-points): from 5 s (bands at 86 k-points) to 7 s (bands at 100 k-points) on 16 vCPUs (AMD EPYC), summing to 18 s.", "r²SCAN+rVV10 single point with Berry-phase polarisation, 31 runs (12 atoms): from 7 s (75 k-points) to 16 s (100 k-points) on 4 vCPUs (AMD EPYC), summing to 6.0 min.", "Together these used 54 vCPU-minutes."]}}